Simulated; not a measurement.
{"formula": "Sr3SnO", "space_group": "Pm-3m", "property": "Seebeck coefficient against doping and temperature", "of": {"carriers": "holes"}, "method": {"name": "Boltzmann equation at a constant relaxation time, on r²SCAN's bands with spin–orbit coupling and without rVV10", "program": "The DFT code and BoltzTraP2 26.3.1", "known_error": "In our tests on six undoped semimetals at 300 K, it had the wrong sign in four, and missed the measured coefficients by 9 to 177 μV/K. In our tests on 18 doped crystals with gaps under 1 eV in r²SCAN, it missed 76 measured coefficients by 24 μV/K in the median, and nine in ten by under 100."}, "notes": ["BoltzTraP2 interpolated the bands from 73 k-points that symmetry leaves distinct, and misses further points near the edges by about 2 meV.", "Each mass is that of one parabolic band with as many holes and the same conductivity or Seebeck coefficient. Those are of the holes alone, and count the undoped crystal's own among them.", "While one sign of carrier conducts, the coefficient depends on how the relaxation time changes with energy, and not on its length. The second set of values has scattering in proportion to the density of states, which in doped crystals missed measurements by more, nearly always falling short, and sometimes had the wrong sign.", "Doping only moves the Fermi level in the static crystal's bands, which is crude at 10²¹ per cm³. Phonon drag and polarons are left out, and whether the crystal can be so doped or so heated isn't calculated."], "caution": "Some of these results are doubtful; see the notes after them.", "structure": {"cell": {"a": 5.122}, "sites": [["Sr", "3c", 0, 0.5, 0.5], ["Sn", "1a", 0, 0, 0], ["O", "1b", 0.5, 0.5, 0.5]], "relaxed_in": "r²SCAN+rVV10", "starting_structure": "a calculated one from the Materials Project"}, "values": {"net_doping_per_cm3": [1e+18, 1e+19, 1e+20, 1e+21], "seebeck_coefficient_microvolt_per_K": {"300 K": [23, 102, 43, null], "600 K": [9, 82, 86, null], "900 K": [15, 50, 118, null]}, "seebeck_coefficient_with_scattering_by_density_of_states_microvolt_per_K": {"300 K": [19, 53, 3, null], "600 K": [28, 45, 12, null], "900 K": [30, 35, 24, null]}, "conductivity_over_relaxation_time_1e18_per_ohm_m_s": {"300 K": [1.0, 2.4, 14, null], "600 K": [2.7, 3.2, 13, null], "900 K": [5.0, 5.2, 12, null]}, "undoped_seebeck_coefficient_microvolt_per_K": {"300 K": -24, "600 K": -2, "900 K": 11}, "undoped_seebeck_coefficient_with_scattering_by_density_of_states_microvolt_per_K": {"300 K": -3, "600 K": 26, "900 K": 29}, "undoped_conductivity_over_relaxation_time_1e18_per_ohm_m_s": {"300 K": 0.99, "600 K": 2.7, "900 K": 5.0}, "undoped_carriers_of_each_sign_per_cm3": {"300 K": 1.6e+18, "600 K": 7.2e+18, "900 K": 1.8e+19}, "fermi_level_below_the_valence_band_top_eV": {"300 K": [0.0, 0.06, 0.26, null], "600 K": [0.01, 0.05, 0.24, null], "900 K": [0.02, 0.04, 0.21, null]}, "conductivity_mass_in_electron_masses": {"300 K": [0.1, 0.12, 0.21, null], "600 K": [0.14, 0.15, 0.22, null], "900 K": [0.18, 0.19, 0.24, null]}, "seebeck_mass_in_electron_masses": {"300 K": [0.19, 0.19, 0.31, null], "600 K": [0.23, 0.23, 0.33, null], "900 K": [0.28, 0.29, 0.36, null]}, "highest_power_factor_over_relaxation_time_1e10_W_per_m_K2_s": {"300 K": 2.7, "600 K": 11, "900 K": 22}, "doping_at_that_power_factor_per_cm3": {"300 K": 2e+20, "600 K": 5e+20, "900 K": 6e+20}, "seebeck_coefficient_at_that_power_factor_microvolt_per_K": {"300 K": 34, "600 K": 51, "900 K": 72}, "with_a_coefficient_of_at_least_100_microvolt_per_K": {"highest_power_factor_over_relaxation_time_1e10_W_per_m_K2_s": {"300 K": 2.6, "600 K": 9.0, "900 K": 20}, "doping_at_that_power_factor_per_cm3": {"300 K": 1e+19, "600 K": 6e+19, "900 K": 2e+20}, "seebeck_coefficient_at_that_power_factor_microvolt_per_K": {"300 K": 100, "600 K": 100, "900 K": 101}}, "gap_of_these_bands_eV": 0.02}, "ground_state": {"method": "r²SCAN+rVV10", "program": "dft", "energy_above_hull_meV_per_atom": 0, "magnetic_order": "none"}, "notes_on_the_results": {"notes": ["The undoped crystal's own electrons and holes change the coefficient by 10 μV/K or more up to 10¹⁹ per cm³ at 300 K, up to 10¹⁹ at 600 K and up to 10²⁰ at 900 K, and the second set's often at heavier doping and lower temperature too. Those values hang on the gap, and on giving electrons and holes the same relaxation time. r²SCAN usually makes a gap too narrow. HSE06 gives these bands no gap.", "The bands have a gap of 0.02 eV, against a gap or overlap of under 0.05 eV without spin–orbit coupling. A narrow gap or an overlap can change much with the method, and these results with it.", "Within 0.3 eV of their top, the valence bands have maxima at a point near k = (0.04, 0, 0) (6 valleys). Here k is in the reciprocal axes of the conventional cell. Valleys with a barrier of under 15 meV between them count as one.", "If the real crystal has a gap, even HSE06 may leave it too narrow or closed, since the structure was relaxed without one, which can move the bonds that set it.", "The undoped values hang on the gap, and the coefficient above all on the assumption that electrons and holes have the same relaxation time. At 600 K the two sets disagree even in its sign, so the bands alone don't settle it.", "A null Seebeck coefficient at one doping is where the Fermi level would lie over 0.5 eV beyond the gap, which wasn't calculated.", "The highest power factor is sought among the dopings of 10¹⁷ to 10²¹ per cm³ that give the coefficient the carriers' own sign, and leave the Fermi level within 0.5 eV of the gap. At 600 and 900 K it is still rising at one of those limits. At 300, 600 and 900 K its coefficient is under 100 μV/K in size, so the carriers' own conduction of heat would leave a poor thermoelectric.", "The remaining notes are on the crystal's structure and ground state.", "The ground state's bands, in r²SCAN+rVV10, touch or overlap only slightly, and that functional can close a real gap."]}, "run_times": {"this_property": ["r²SCAN single point, 2 runs (5 atoms): 2 s (5×5×5 k-mesh) and 3 s (686 k-points) on 4 vCPUs (AMD EPYC).", "r²SCAN single point with band energies, 3 runs (5 atoms, 500 k-points): from 3 s (bands at 2 k-points) to 25 s (bands at 204 k-points) on 4 vCPUs, summing to 40 s.", "r²SCAN+SOC single point with band energies, 2 runs (5 atoms, 500 k-points): 19 s (bands at 18 k-points) and 21 s (bands at 20 k-points) on 4 vCPUs (AMD EPYC).", "r²SCAN+SOC single point with band energies, 2 runs (5 atoms, 500 k-points): 11 s (bands at 34 k-points) and 12 s (bands at 25 k-points) on 16 vCPUs (AMD EPYC).", "BoltzTraP2, band interpolation and Boltzmann transport (5 atoms, 8 bands, 73 irreducible k-points): 8 s on 4 vCPUs (Intel Xeon).", "BoltzTraP2, band interpolation and search for valleys (5 atoms, 8 bands, 73 irreducible k-points): 7 s on 4 vCPUs (Intel Xeon).", "Together these used 13 vCPU-minutes."]}}